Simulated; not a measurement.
{"material": "amorphous Ta₀.₆Si₀.₄O₁.₆₇N₀.₄₂ on GaN", "family": "amorphous insulators on GaN and silicon carbide", "design": {"channel": "GaN", "host": "Ta", "guest": "Si", "share": 0.4, "nitrogen": 0.2}, "what": "one cell of amorphous Ta₀.₆Si₀.₄O₁.₆₇N₀.₄₂", "formula": "Ta21N15O58Si14", "method": "Quenched from the melt with the learned potential PET-MAD, which also gave the vibrations, and relaxed with its cell in r²SCAN (our DFT code). The gap with vibrations is from one snapshot, so its difference from the gap at rest is noisy. A gap is at Γ. It passes over one filled level for every 20 anions, and up to as many empty ones that are spread over fewer than ten atoms. The optical permittivity is from r²SCAN in VASP.", "check_against_measurements": {"summary": "Barriers for holes were compared with 18 photoemission values from three groups, mostly of simple oxides on GaN. A change of insulator within one group's values was 0.63 eV off, against 1.03 eV for predicting no change, but among the metal oxides alone it was hardly better than predicting no change. Barriers for electrons failed the same check (1.6 eV off, no better than no change), and oxynitrides, the interface's own dipole and the other properties are unchecked.", "properties": {"barrier for holes": {"bar": "missed, with an error in a change of 0.63 eV, where 0.5 was allowed and predicting no change gives 1.03", "least_change_taken_as_resolved": "0.65 eV"}}, "failed": {"barrier for electrons": "an error in a change of 1.63 eV, against a bar of 0.50 and 1.60 for predicting no change"}}, "caveats": ["The hybrid's gaps of these glasses can miss those of real films by about 2 eV either way. Silica's is 9.9 eV against a measured 8.9 (Afanas'ev and Stesmans, 2000), and MgO's barriers on GaN are 2.3 eV for holes and 0.1 for electrons, against a measured 1.2 and 2.8 (Supardan and colleagues, 2019)."], "caution": "Some of these results are doubtful; see the notes after them.", "quench_ps": 14.1, "partly_crystallised": false, "density_g_cm3": 5.748, "optical_permittivity_zz": 3.878, "gap_ev": {"r2scan": 3.239, "hse06": 4.074, "dielectric_dependent_pbe0": 4.888, "dielectric_dependent_pbe0_with_vibrations": 4.599}, "cations": {"Si": {"anions_around": 4.0, "median_bond_angstrom": 1.628}, "Ta": {"anions_around": 5.524, "median_bond_angstrom": 1.971}}, "largest_force_left_ev_angstrom": 0.039, "structure_from_learned_potential": {"lattice_angstrom": [[11.515, 0.0, 0.0], [0.0, 11.515, 0.0], [0.0, 0.0, 11.515]], "sites_fractional": [["O", 0.0334, 0.1206, 0.5351], ["Si", 0.366, 0.1003, 0.1395], ["O", 0.0983, 0.3207, 0.8668], ["O", 0.7987, 0.4218, 0.3152], ["Ta", 0.3038, 0.4524, 0.0371], ["Si", 0.7802, 0.564, 0.3087], ["O", 0.3111, 0.8375, 0.9828], ["O", 0.9562, 0.0558, 0.2957], ["Si", 0.024, 0.7321, 0.908], ["O", 0.5348, 0.0659, 0.383], ["O", 0.1173, 0.4855, 0.7114], ["O", 0.5356, 0.8824, 0.0902], ["Ta", 0.5584, 0.9695, 0.2402], ["O", 0.7394, 0.483, 0.9759], ["O", 0.7405, 0.6087, 0.4343], ["O", 0.202, 0.9379, 0.8123], ["Ta", 0.0305, 0.5888, 0.1596], ["Ta", 0.4947, 0.2978, 0.2083], ["N", 0.5522, 0.1545, 0.8178], ["N", 0.3231, 0.5256, 0.8895], ["O", 0.7557, 0.2861, 0.8561], ["O", 0.3225, 0.2189, 0.2087], ["O", 0.4693, 0.8147, 0.5625], ["O", 0.5297, 0.8055, 0.8541], ["O", 0.7219, 0.0973, 0.9737], ["Ta", 0.4237, 0.4755, 0.4719], ["Ta", 0.2546, 0.5893, 0.7602], ["O", 0.2863, 0.1951, 0.8008], ["N", 0.3267, 0.5196, 0.6075], ["O", 0.0099, 0.4575, 0.4801], ["N", 0.2422, 0.5135, 0.3753], ["O", 0.3291, 0.7399, 0.7448], ["O", 0.6003, 0.6621, 0.6606], ["Ta", 0.2112, 0.9406, 0.3127], ["Ta", 0.7156, 0.5472, 0.5978], ["Ta", 0.9642, 0.0094, 0.4499], ["O", 0.8189, 0.0012, 0.5271], ["N", 0.4469, 0.606, 0.372], ["O", 0.2108, 0.8707, 0.6026], ["O", 0.1219, 0.6692, 0.5446], ["Ta", 0.7095, 0.3351, 0.449], ["O", 0.3957, 0.3339, 0.3764], ["Ta", 0.5697, 0.8127, 0.6977], ["O", 0.5461, 0.6248, 0.9949], ["O", 0.8057, 0.4108, 0.5606], ["N", 0.0756, 0.8856, 0.4227], ["O", 0.8954, 0.6241, 0.2562], ["O", 0.9068, 0.021, 0.0817], ["Ta", 0.9309, 0.2932, 0.2421], ["Si", 0.0273, 0.3933, 0.7723], ["O", 0.6764, 0.5754, 0.2093], ["O", 0.7675, 0.0886, 0.7452], ["Ta", 0.4197, 0.12, 0.7415], ["Si", 0.7837, 0.09, 0.0984], ["N", 0.5804, 0.8358, 0.3234], ["O", 0.2652, 0.2964, 0.0027], ["Ta", 0.4578, 0.7664, 0.4071], ["Ta", 0.2775, 0.6358, 0.2587], ["O", 0.9112, 0.7598, 0.8294], ["Si", 0.5583, 0.104, 0.5135], ["N", 0.1871, 0.3174, 0.5219], ["O", 0.0632, 0.8487, 0.9748], ["Ta", 0.1683, 0.5061, 0.5187], ["Ta", 0.458, 0.7698, 0.0105], ["O", 0.1205, 0.7002, 0.2467], ["N", 0.4408, 0.4477, 0.1356], ["N", 0.1386, 0.9783, 0.1609], ["Ta", 0.6129, 0.5031, 0.08], ["Si", 0.0975, 0.8065, 0.5475], ["O", 0.3246, 0.0639, 0.0143], ["O", 0.9879, 0.6436, 0.0142], ["Si", 0.7431, 0.9941, 0.6455], ["O", 0.7077, 0.0179, 0.1929], ["O", 0.5045, 0.1397, 0.1407], ["O", 0.3818, 0.6863, 0.1365], ["Ta", 0.0157, 0.2971, 0.5141], ["Si", 0.2834, 0.8709, 0.722], ["O", 0.9817, 0.304, 0.6743], ["Si", 0.8692, 0.7732, 0.6963], ["Si", 0.016, 0.0601, 0.1619], ["Si", 0.7789, 0.4242, 0.8536], ["O", 0.9166, 0.4521, 0.8352], ["O", 0.6087, 0.2942, 0.3202], ["N", 0.3056, 0.7977, 0.3434], ["O", 0.878, 0.2509, 0.4085], ["Si", 0.1919, 0.2245, 0.9049], ["O", 0.6043, 0.9987, 0.604], ["N", 0.2345, 0.0843, 0.3907], ["Ta", 0.1898, 0.9551, 0.9782], ["N", 0.192, 0.5296, 0.1311], ["N", 0.7419, 0.8545, 0.6937], ["O", 0.616, 0.3357, 0.1004], ["O", 0.6651, 0.1943, 0.5241], ["Si", 0.6964, 0.1591, 0.8493], ["O", 0.4024, 0.9534, 0.7252], ["O", 0.3737, 0.9868, 0.2249], ["O", 0.7038, 0.4816, 0.7515], ["O", 0.842, 0.6484, 0.6414], ["O", 0.9754, 0.8364, 0.6204], ["O", 0.1236, 0.1073, 0.9407], ["O", 0.4446, 0.1558, 0.5813], ["Ta", 0.2383, 0.2459, 0.3762], ["O", 0.1257, 0.6775, 0.8302], ["O", 0.031, 0.1986, 0.1437], ["O", 0.9753, 0.4296, 0.1672], ["O", 0.8096, 0.216, 0.1607], ["O", 0.08, 0.2796, 0.3334], ["N", 0.5872, 0.4421, 0.5125]]}, "structure_after_r2scan": {"lattice_angstrom": [[11.425, -0.046, 0.394], [-0.046, 11.611, -0.125], [0.394, -0.125, 11.625]], "sites_fractional": [["O", 0.0122, 0.1614, 0.5317], ["Si", 0.3664, 0.1071, 0.1432], ["O", 0.0872, 0.2978, 0.8461], ["O", 0.7881, 0.4224, 0.3058], ["Ta", 0.2995, 0.4542, 0.0339], ["Si", 0.7725, 0.564, 0.3081], ["O", 0.3037, 0.8323, 0.9902], ["O", 0.9444, 0.0282, 0.2989], ["Si", 0.021, 0.7376, 0.9041], ["O", 0.5322, 0.0484, 0.3968], ["O", 0.12, 0.4814, 0.7175], ["O", 0.5261, 0.8977, 0.0873], ["Ta", 0.5571, 0.972, 0.2416], ["O", 0.7192, 0.4803, 0.9636], ["O", 0.7339, 0.6064, 0.4379], ["O", 0.2725, 0.9698, 0.8204], ["Ta", 0.0316, 0.6004, 0.1616], ["Ta", 0.4897, 0.3025, 0.2109], ["N", 0.5515, 0.1218, 0.8282], ["N", 0.3216, 0.5243, 0.8866], ["O", 0.7413, 0.2764, 0.8559], ["O", 0.3153, 0.2273, 0.2043], ["O", 0.5002, 0.7864, 0.5479], ["O", 0.5281, 0.8062, 0.8542], ["O", 0.7314, 0.0873, 0.969], ["Ta", 0.4252, 0.4778, 0.4651], ["Ta", 0.2555, 0.5855, 0.7608], ["O", 0.2995, 0.2037, 0.8124], ["N", 0.327, 0.5228, 0.6015], ["O", 0.0062, 0.4866, 0.4843], ["N", 0.2458, 0.5168, 0.3739], ["O", 0.3341, 0.7354, 0.7456], ["O", 0.6041, 0.6502, 0.6728], ["Ta", 0.2087, 0.9393, 0.3116], ["Ta", 0.7163, 0.5419, 0.5978], ["Ta", 0.9902, 0.0287, 0.4494], ["O", 0.8524, 0.9861, 0.5359], ["N", 0.4538, 0.6025, 0.3606], ["O", 0.2108, 0.8778, 0.6288], ["O", 0.1384, 0.6773, 0.5524], ["Ta", 0.6959, 0.3247, 0.4377], ["O", 0.3858, 0.3386, 0.3688], ["Ta", 0.5744, 0.8066, 0.6953], ["O", 0.55, 0.6377, 0.004], ["O", 0.8075, 0.4021, 0.5374], ["N", 0.0909, 0.8918, 0.4445], ["O", 0.8941, 0.6246, 0.2625], ["O", 0.9116, 0.0186, 0.0807], ["Ta", 0.9264, 0.3035, 0.2268], ["Si", 0.0232, 0.3891, 0.7714], ["O", 0.6767, 0.5838, 0.2104], ["O", 0.7743, 0.0809, 0.7415], ["Ta", 0.4154, 0.0934, 0.7617], ["Si", 0.7889, 0.0903, 0.0906], ["N", 0.5859, 0.8314, 0.2999], ["O", 0.233, 0.3087, 0.0059], ["Ta", 0.4672, 0.7616, 0.3963], ["Ta", 0.2748, 0.6432, 0.2632], ["O", 0.8997, 0.7399, 0.84], ["Si", 0.5643, 0.0883, 0.5238], ["N", 0.1679, 0.3316, 0.5134], ["O", 0.0686, 0.866, 0.9334], ["Ta", 0.1671, 0.5121, 0.519], ["Ta", 0.4586, 0.7778, 0.0115], ["O", 0.1181, 0.7074, 0.2566], ["N", 0.4371, 0.444, 0.1225], ["N", 0.1345, 0.9632, 0.159], ["Ta", 0.6077, 0.5126, 0.0846], ["Si", 0.1053, 0.8114, 0.5649], ["O", 0.33, 0.0641, 0.022], ["O", 0.9967, 0.6715, 0.0268], ["Si", 0.7587, 0.9813, 0.6456], ["O", 0.7048, 0.0283, 0.1895], ["O", 0.5053, 0.1489, 0.1401], ["O", 0.3809, 0.6937, 0.141], ["Ta", 0.9758, 0.3265, 0.5045], ["Si", 0.3048, 0.8681, 0.7238], ["O", 0.9618, 0.3271, 0.6669], ["Si", 0.8694, 0.7595, 0.707], ["Si", 0.0108, 0.0485, 0.1706], ["Si", 0.7731, 0.4118, 0.8496], ["O", 0.9129, 0.4424, 0.8499], ["O", 0.5963, 0.2741, 0.3241], ["N", 0.3112, 0.804, 0.3477], ["O", 0.8664, 0.2516, 0.3868], ["Si", 0.1863, 0.2255, 0.9028], ["O", 0.627, 0.9839, 0.5945], ["N", 0.1841, 0.0957, 0.3713], ["Ta", 0.1937, 0.9578, 0.9864], ["N", 0.1936, 0.5392, 0.136], ["N", 0.7467, 0.845, 0.6979], ["O", 0.627, 0.353, 0.1273], ["O", 0.6645, 0.1879, 0.5219], ["Si", 0.6959, 0.1439, 0.8496], ["O", 0.4349, 0.9273, 0.6957], ["O", 0.3694, 0.0022, 0.2364], ["O", 0.7132, 0.4616, 0.7397], ["O", 0.8436, 0.6385, 0.6414], ["O", 0.9839, 0.8241, 0.6464], ["O", 0.1288, 0.1052, 0.9474], ["O", 0.4502, 0.1333, 0.6039], ["Ta", 0.2147, 0.2628, 0.3695], ["O", 0.1237, 0.6732, 0.8286], ["O", 0.0348, 0.1861, 0.1657], ["O", 0.9759, 0.4378, 0.1505], ["O", 0.8165, 0.2205, 0.1404], ["O", 0.0656, 0.3182, 0.328], ["N", 0.5838, 0.4381, 0.51]]}, "notes_on_the_results": {"known_limit": "Against 12 measured cases on GaN and SiC, ten of this method's conduction edges were within about 0.8 eV, as often high as low. MgO's was about 3 eV too low, and that of an oxide of Al and Ti 1.5 eV too high. So a change in the barrier for electrons between insulators was no better than predicting none. "}, "run_times": ["r²SCAN and HSE06 on the channel's crystal in our DFT code (4 atoms): 11 s on 16 vCPUs (Intel Xeon).", "melt, quench and vibrations of the glass with PET-MAD, 6 runs (108 atoms): 2,332 to 2,418 s each on 4 vCPUs (AMD EPYC).", "r²SCAN relaxation of the glass in our DFT code, 6 runs (108 atoms): 131 to 541 s each on 16 vCPUs (AMD EPYC).", "levels of the glass in our DFT code, once with HSE06 and twice with dielectric-dependent PBE0, 6 runs (108 atoms): 228 to 538 s each on 16 vCPUs (AMD EPYC, Intel Xeon).", "melt and quench of the insulator on the channel with PET-MAD, 10 runs (284 atoms): 704 to 1,969 s each on 16 vCPUs (AMD EPYC, Intel Xeon).", "r²SCAN relaxation of the stack in our DFT code, 10 runs (374 atoms): 364 to 1,286 s each on 16 vCPUs (AMD EPYC, Intel Xeon)."]}